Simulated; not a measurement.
{"formula": "Na2Ni3(PO4)2(OH)2", "space_group": "C2/m", "property": "electronic permittivity and Born charges", "method": {"name": "HSE06 perturbation theory, with the ions held, on the structure from r²SCAN+U (U = 2.4 eV on Ni), in its magnetic order and averaged over that order's domains", "program": "dft", "known_error": "In our tests of HSE06 on 15 magnetic insulators, beside four in which it gave no value or didn't finish, the electronic permittivity was typically 6% from the measured one, and no crystal's mean error was much over 10%, except in two compounds of Eu, whose values were 20 and 51% too high, but no tested crystal was molecular or hydrogen-bonded."}, "notes": ["The indices and the reflectance, at normal incidence, hold well below the gap and above the vibrations, and the polarisability is by Clausius and Mossotti's relation. A single permittivity is a mean over directions, and the single index and the reflectance follow from the mean electronic permittivity. The principal indices are listed lowest first, and the birefringence is their spread.", "Tensors have x along a and y in the plane of a and b, and a Born tensor is that of the atom at its site's listed position, with a row for each direction of the field. An element's sites are numbered in the structure's order.", "The structure's stability wasn't tested in HSE06.", "The remaining notes are on the crystal's structure and ground state.", "In our tests on oxides of divalent Mn or Ni, the gap in r²SCAN with a U was mostly too narrow, by up to 1.8 eV.", "r²SCAN+U can choose the wrong magnetic order, or give one to a crystal that really has none."], "values": {"electronic_permittivity": 2.88, "refractive_index": 1.7, "principal_refractive_indices": [1.678, 1.706, 1.708], "birefringence": 0.03, "reflectance_below_the_gap": 0.067, "electronic_polarisability_Å3_per_formula_unit": 17.8, "electronic_permittivity_tensor": [[2.82, 0, -0.01], [0, 2.92, 0], [-0.01, 0, 2.91]], "born_charges_e": [{"site": "Na", "mean": 1.17, "tensor": [[1.28, 0, 0.06], [0, 1.11, 0], [0.04, 0, 1.13]]}, {"site": "Ni1", "mean": 2.03, "tensor": [[1.69, 0, -0.12], [0, 2.56, 0], [-0.34, 0, 1.83]]}, {"site": "Ni2", "mean": 2.04, "tensor": [[1.64, 0, -0.17], [0, 2.05, 0], [-0.03, 0, 2.42]]}, {"site": "H", "mean": 0.64, "tensor": [[1.36, 0, 0.2], [0, 0.27, 0], [0.21, 0, 0.28]]}, {"site": "P", "mean": 3.58, "tensor": [[3.65, 0, 0.11], [0, 3.51, 0], [-0.02, 0, 3.59]]}, {"site": "O1", "mean": -1.42, "tensor": [[-1.53, 0, -0.02], [0, -1.43, 0], [-0.02, 0, -1.31]]}, {"site": "O2", "mean": -1.76, "tensor": [[-2.76, 0, -0.43], [0, -1.19, 0], [-0.41, 0, -1.33]]}, {"site": "O3", "mean": -1.75, "tensor": [[-1.22, 0, -0.31], [0, -1.32, 0], [-0.29, 0, -2.71]]}, {"site": "O4", "mean": -1.76, "tensor": [[-1.63, -0.59, 0.31], [-0.6, -2.15, 0.24], [0.35, 0.24, -1.49]]}]}, "structure": {"cell": {"a": 14.238, "b": 5.679, "c": 4.941, "beta": 104.07}, "sites": [["Na", "4i", 0.2325, 0, 0.2863], ["Ni", "2a", 0, 0, 0], ["Ni", "4h", 0, 0.2677, 0.5], ["H", "4i", 0.1426, 0, 0.7534], ["P", "4i", 0.3742, 0, 0.9032], ["O", "4i", 0.0722, 0, 0.7113], ["O", "4i", 0.2639, 0, 0.8059], ["O", "4i", 0.4046, 0, 0.2277], ["O", "8j", 0.0881, 0.2749, 0.2173]], "relaxed_in": "r²SCAN+U (U = 2.4 eV on Ni)", "starting_structure": "a calculated one from the Materials Project"}, "ground_state": {"method": "r²SCAN+U", "program": "dft", "energy_above_hull_meV_per_atom": 0, "magnetic_order": "antiferromagnetic"}, "run_times": {"this_property": ["HSE06 single point (38 atoms, 8 k-points, spin-polarised): 46 s on 16 vCPUs (AMD EPYC).", "HSE06 DFPT permittivity and Born charges with their ground state (38 atoms, 8 k-points, further k-points of its own for the field's response, spin-polarised): 5.5 min on 32 vCPUs (AMD EPYC).", "Together these used 3.1 vCPU-hours."]}}